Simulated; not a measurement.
{"formula": "La3BiMn8O20", "space_group": "Pm", "property": "orbital make-up of the electronic states", "method": {"name": "r²SCAN+U (U = 1.7 eV on Mn), with Löwdin's projections of the states", "program": "our DFT code", "known_error": "In our tests on eleven compounds of Cr to Ni, VASP's U, which acts on other orbitals than our DFT code's, gave the d states 1 to 9 points more of the valence edge, in one made the lowest empty state another band's, and moved the d states' centre up by up to 0.4 eV and the anion's p down by up to 0.6 in the five where those were compared, while another choice of orbitals often changes a share by 10 to 60% of itself."}, "notes": ["Our DFT code projects the states on free atoms' orbitals, made orthogonal by Löwdin's method, and our own script averages over energy, so counts and shares are approximate.", "A shell's centre is the mean energy of the middle 80% of its filled states, over all its element's atoms, and its marks are the means around their 10% and 90% points. Its count includes its share of the bonds, so a formally empty shell has one too.", "What a shell has below the lowest energy that is counted, as in the 2s bands of N, O and F, is left out, so its count can be short.", "Energies are from the valence-band top, and states are counted down to −12 eV, or −17 for Bi 6s. A shell may have gaps between its marks, so its centre is a mean and needn't be a level. Weight in a distant band can pull a mark far out, and the centre too.", "The U lowers the filled states of the shell that it acts on and raises the empty ones, so these figures depend on its size.", "The shares of the highest filled and the lowest empty state are means over any states that are degenerate with them. Those within 0.3 eV can differ, since a flatter band nearby can outweigh that state.", "The rest of the states lies in shells that aren't named, such as most elements' outer s, or in no orbital, as between the atoms. Most metals' empty p shells aren't projected on, so their neighbours' counts and shares take in part of that weight.", "The d shell of La is wide enough to take in part of the neighbours' states, so its weight in the filled states can be too high.", "The f shell of La is empty in the free atom, so its count is mixed in from other states, and its weight in the filled states depends much on the projection.", "These states are calculated without spin–orbit coupling, which would split Bi 6p.", "The remaining notes are on the crystal's structure and ground state.", "In our tests on oxides, the gap in r²SCAN with a U missed measured ones by 0.5 eV on average, and was about as often too wide as too narrow.", "r²SCAN+U can choose the wrong magnetic order, or give one to a crystal that really has none."], "caution": "The crystal's structure or ground state is in some doubt; see the notes after the results.", "values": {"filled_shells": {"La 5d": {"electrons_per_atom": 1.1, "centre_eV": -3.25, "lower_mark_eV": -5.3, "upper_mark_eV": -1.3}, "La 4f": {"electrons_per_atom": 0.2, "centre_eV": -2.23, "lower_mark_eV": -4.5, "upper_mark_eV": -0.7}, "Bi 6s": {"electrons_per_atom": 1.8, "centre_eV": -7.96, "lower_mark_eV": -9.5, "upper_mark_eV": -0.4}, "Bi 6p": {"electrons_per_atom": 1.2, "centre_eV": -3.92, "lower_mark_eV": -5.6, "upper_mark_eV": -1.6}, "Mn 3d": {"electrons_per_atom": 4.8, "centre_eV": -3.59, "lower_mark_eV": -5.6, "upper_mark_eV": -0.9}, "O 2p": {"electrons_per_atom": 4.9, "centre_eV": -2.81, "lower_mark_eV": -5.1, "upper_mark_eV": -0.7}}, "shares_within_0.3_eV_of_the_valence_band_top_percent": {"O 2p": 64, "Mn 3d": 26, "Bi 6s": 5, "La 5d": 1, "La 4f": 1, "the rest": 3}, "shares_within_0.3_eV_of_the_conduction_band_bottom_percent": {"Mn 3d": 54, "O 2p": 34, "La 5d": 2, "Bi 6p": 1, "La 4f": 1, "the rest": 8}, "shares_of_the_highest_filled_state_percent": {"O 2p": 66, "Mn 3d": 21, "Bi 6s": 8, "La 5d": 1, "La 4f": 1, "the rest": 3}, "shares_of_the_lowest_empty_state_percent": {"Mn 3d": 56, "O 2p": 30, "La 5d": 3, "Bi 6p": 2, "La 4f": 1, "the rest": 9}}, "structure": {"cell": {"a": 7.649, "b": 5.751, "c": 8.681, "beta": 90.16}, "sites": [["La", "1a", 0, 0, 0], ["La", "1a", 0.2107, 0, 0.4955], ["La", "1a", 0.5034, 0, 0.841], ["Bi", "1a", 0.7033, 0, 0.3417], ["Mn", "1b", 0.2688, 0.5, 0.8174], ["Mn", "1b", 0.452, 0.5, 0.5209], ["Mn", "1b", 0.7678, 0.5, 0.0206], ["Mn", "1b", 0.943, 0.5, 0.3202], ["Mn", "2c", 0.3607, 0.2591, 0.1686], ["Mn", "2c", 0.8583, 0.2593, 0.6686], ["O", "1a", 0.0103, 0, 0.7206], ["O", "1a", 0.2086, 0, 0.2198], ["O", "1a", 0.5153, 0, 0.1195], ["O", "1a", 0.7051, 0, 0.6151], ["O", "1b", 0.0077, 0.5, 0.7325], ["O", "1b", 0.2111, 0.5, 0.234], ["O", "1b", 0.5101, 0.5, 0.1055], ["O", "1b", 0.7088, 0.5, 0.6073], ["O", "2c", 0.263, 0.2524, 0.9643], ["O", "2c", 0.3581, 0.2821, 0.6676], ["O", "2c", 0.4632, 0.2506, 0.3734], ["O", "2c", 0.7618, 0.2518, 0.8741], ["O", "2c", 0.8554, 0.282, 0.1708], ["O", "2c", 0.955, 0.2537, 0.4657]], "relaxed_in": "r²SCAN+U (U = 1.7 eV on Mn)", "starting_structure": "a calculated one from the Materials Project"}, "ground_state": {"method": "r²SCAN+U", "program": "our DFT code", "energy_above_hull_meV_per_atom": 0, "magnetic_order": "antiferromagnetic"}, "notes_on_the_results": {"notes": ["The remaining notes are on the crystal's structure and ground state.", "The electrons with a U may settle in several states, and this is the lowest that a search found in this cell."]}, "run_times": {"this_property": ["Our DFT code, r²SCAN+U single point with density of states (64 atoms, 45 k-points, 250-point k-mesh for the density of states, spin-polarised): 27 min on 16 vCPUs (AMD EPYC)."]}}